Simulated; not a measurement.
{"formula": "LaBr2F", "space_group": "R3m", "property": "effective masses", "method": {"name": "r²SCAN+rVV10 without spin–orbit coupling or phonons, as the bare bands' conductivity masses, averaged over each edge's carriers at 300 K", "program": "The DFT code and BoltzTraP2 26.3.1"}, "notes": ["A carrier's mass is the harmonic mean over directions.", "The distance to the next band is the least at one k-point, among the states within 0.1 eV of the edge.", "A density-of-states mass gives the effective density of states at 300 K, and can lie under the conductivity mass where a band isn't parabolic.", "Coordinates of k are in the reciprocal axes of the conventional cell.", "The remaining notes are on the crystal's structure and ground state.", "The gap of a halide in r²SCAN+rVV10 is typically 25 to 35% too narrow, by our tests."], "caution": "Some of these results are doubtful; see the notes after them.", "values": {"electron_mass_mₑ": 43, "electron_masses_by_direction_mₑ": {"in the ab plane": 44, "along c": 40}, "electron_density_of_states_mass_mₑ": 16, "effective_density_of_conduction_states_at_300_K_per_cm3": 1.7e+21, "conduction_bottom_at": "zone-boundary point k = (0, 0, 1.5)", "distance_to_the_next_conduction_band_eV": 0.04, "hole_mass_mₑ": 1.1, "hole_masses_by_direction_mₑ": {"in the ab plane": 2.6, "along c": 0.54}, "hole_density_of_states_mass_mₑ": 1.5, "effective_density_of_valence_states_at_300_K_per_cm3": 4.7e+19, "valence_top_at": "Γ", "distance_to_the_next_valence_band_eV": 0.19}, "structure": {"cell": {"a": 4.203, "c": 21.001}, "sites": [["La", "3a", 0, 0, 0], ["Br", "3a", 0, 0, 0.2398], ["Br", "3a", 0, 0, 0.4268], ["F", "3a", 0, 0, 0.6666]], "relaxed_in": "r²SCAN+rVV10", "starting_structure": "a calculated one from the Alexandria database"}, "ground_state": {"method": "r²SCAN+rVV10", "program": "dft", "energy_above_hull_meV_per_atom": 3, "magnetic_order": "none"}, "notes_on_the_results": {"notes": ["The remaining notes are on the crystal's structure and ground state.", "The crystal's relaxation began in space group Cm with 4 atoms in the primitive cell, and ended within 0.03 Å of the higher symmetry of space group R3m."], "on_the_method": {"known_error": "We have no test on bands as narrow as its electrons', whose masses depend strongly on the functional, and whose real carriers often hop as small polarons, while in our tests the holes' masses of nine semiconductors were 13% off HSE06's."}}, "run_times": {"this_property": ["r²SCAN+rVV10 single point with band energies, 5 runs (4 atoms, 96 k-points): from 14 s (bands at 141 k-points) to 24 s (bands at 320 k-points) on 4 vCPUs (Intel Xeon), summing to 93 s.", "BoltzTraP2, band interpolation and Boltzmann transport (4 atoms, 10 bands, 619 irreducible k-points): 19 s on 4 vCPUs (AMD EPYC).", "Together these used 7.5 vCPU-minutes."]}}